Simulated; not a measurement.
{"material": "amorphous Y₀.₈Sr₀.₂O₁.₄ on Si", "family": "amorphous insulators on silicon, germanium and other cubic channels", "design": {"channel": "Si", "host": "Y", "guest": "Sr", "share": 0.2, "nitrogen": 0}, "what": "one periodic stack of amorphous Y₀.₈Sr₀.₂O₁.₄ and Si(001), with two interfaces", "formula": "Sr9Y36O79Si88", "method": "A stack is periodic, with two abrupt interfaces on Si(001), and has no native oxide, interlayer, hydrogen or fixed charge. The insulator has just enough extra anions to take the electrons of the faces' cut bonds. The insulator was melted and quenched between the faces by the learned potential PET-MAD, with every mass set to 25 u, under restraints that keep the channel whole, its back bonds free of anions, the anions apart and the film unpolarised. Then r²SCAN relaxed it for up to about eight steps at one k-point, with the channel's inner planes held, and lined up the two sides by the potentials at their atoms. The insulator's edges are medians over 6 cells of the glass alone, which PET-MAD quenched and r²SCAN relaxed. They are from PBE0 with 1/ε∞ of exact exchange, in one snapshot of PET-MAD's zero-point and 300 K vibrations. The channel's edges are HSE06's at r²SCAN's lattice, with the valence edge raised as spin–orbit coupling raises r²SCAN's. The code is our DFT code, but for the channel's lattice and spin–orbit shift and the glass's ε∞, which are VASP's.", "check_against_measurements": {"summary": "This method failed its check, against internal photoemission from one group on 12 channels and photoemission from seven groups on silicon. Between channels, a change in the insulator's conduction edge over the channel's valence edge was 0.68 eV off (root mean square), where 0.5 was allowed and predicting no change gives 0.70. A change of insulator was 0.69 eV off for electrons, against 0.64, and 0.87 for holes, against 0.92. Without silica, both were about twice as far off as predicting no change. Against internal photoemission, the conduction edges of insulators other than silica lay 0.5 eV too low on silicon, on average, and 0.5 eV too high on germanium. Barriers for holes were 0.7 eV too high on average, and Al₂O₃'s and HfO₂'s on silicon 0.9 to 2.3 eV too high. Nine of the alloy channels weren't compared, SiGe among them. The channel's gap, which the barrier for electrons subtracts, is unchecked, as are the density, the permittivity and the bonds.", "properties": {}}, "caveats": ["The potential feels no long-range field, and it sets where the ions near the interface end up, and so the interface's dipole. Melting eight pairs again in r²SCAN moved their mean barriers by up to 0.7 eV, and the standard errors leave that out.", "A stack has a gap if r²SCAN gives it over 0.3 eV at its one k-point. The others are averaged in, and the mean is unsound if they are the majority.", "By our own rule, a cell is partly crystallised if its cations' strongest Bragg peak is over half a perfect crystal's. Glassy ones have 0.15 to 0.4 of it, and some lie between.", "The hybrid's gaps of these glasses can miss those of real films by about 2 eV either way. Silica's is 9.9 eV against a measured 8.9 (Afanas'ev and Stesmans, 2000)."], "against_photoemission": "This very pair wasn't compared. In the check's Y₂O₃ on Si, the insulator's conduction edge over the channel's valence edge is 0.13 eV below the median of 2 series of measurements (whose values span 0.4 eV), and the barrier for holes is 0.14 eV below the median of 2 series of measurements (whose values span 0.8 eV). This design may miss by another amount.", "this_stack": {"electron_barrier_ev": 1.331, "hole_barrier_ev": 2.855, "r2scan_gap_at_one_k_point_ev": 1.217}, "mean_of_all_stacks": {"electron_barrier_ev": 1.334, "hole_barrier_ev": 2.851, "percent_with_a_gap": 100.0}, "partly_crystallised": false, "strongest_bragg_peak_of_the_cations": 0.233, "mean_atom_of_the_channel_faces": {"bonds_to_insulator_anions": 2.0, "bonds_to_insulator_cations": 0.0, "bonds_along_the_face": 0.0, "share_with_under_four_bonds": 0.0}, "largest_force_left_ev_angstrom": 0.144, "quench_ps": 13.8, "structure_from_learned_potential": {"lattice_angstrom": [[10.88, 0.0, 0.0], [0.0, 10.88, 0.0], [0.0, 0.0, 32.792]], "sites_fractional": [["Si", 0.0042, 0.0248, 0.4171], ["Si", 0.2277, 0.2227, 0.416], ["Si", 0.9885, 0.4713, 0.4158], ["Si", 0.2784, 0.7702, 0.4199], ["Si", 0.4812, 0.985, 0.4196], ["Si", 0.7594, 0.2885, 0.4171], ["Si", 0.5172, 0.5216, 0.4108], ["Si", 0.7384, 0.723, 0.413], ["Si", 0.125, 0.3664, 0.3732], ["Si", 0.3738, 0.1195, 0.3749], ["Si", 0.1227, 0.8752, 0.3792], ["Si", 0.3755, 0.6349, 0.3728], ["Si", 0.6249, 0.3809, 0.3709], ["Si", 0.8702, 0.1377, 0.3755], ["Si", 0.6261, 0.8769, 0.3772], ["Si", 0.8826, 0.6181, 0.3733], ["Si", 0.9983, 0.2489, 0.331], ["Si", 0.2461, 0.9966, 0.3333], ["Si", 0.0035, 0.7517, 0.3337], ["Si", 0.2505, 0.5008, 0.3332], ["Si", 0.4979, 0.2482, 0.3328], ["Si", 0.7499, 0.0027, 0.3343], ["Si", 0.5043, 0.7551, 0.3318], ["Si", 0.7535, 0.5014, 0.3304], ["Si", 0.125, 0.125, 0.2903], ["Si", 0.375, 0.375, 0.2903], ["Si", 0.125, 0.625, 0.2903], ["Si", 0.375, 0.875, 0.2903], ["Si", 0.625, 0.125, 0.2903], ["Si", 0.875, 0.375, 0.2903], ["Si", 0.625, 0.625, 0.2903], ["Si", 0.875, 0.875, 0.2903], ["Si", 0.0, 0.0, 0.2488], ["Si", 0.25, 0.25, 0.2488], ["Si", 0.0, 0.5, 0.2488], ["Si", 0.25, 0.75, 0.2488], ["Si", 0.5, 0.0, 0.2488], ["Si", 0.75, 0.25, 0.2488], ["Si", 0.5, 0.5, 0.2488], ["Si", 0.75, 0.75, 0.2488], ["Si", 0.125, 0.375, 0.2074], ["Si", 0.375, 0.125, 0.2074], ["Si", 0.125, 0.875, 0.2074], ["Si", 0.375, 0.625, 0.2074], ["Si", 0.625, 0.375, 0.2074], ["Si", 0.875, 0.125, 0.2074], ["Si", 0.625, 0.875, 0.2074], ["Si", 0.875, 0.625, 0.2074], ["Si", 0.0, 0.25, 0.1659], ["Si", 0.25, 0.0, 0.1659], ["Si", 0.0, 0.75, 0.1659], ["Si", 0.25, 0.5, 0.1659], ["Si", 0.5, 0.25, 0.1659], ["Si", 0.75, 0.0, 0.1659], ["Si", 0.5, 0.75, 0.1659], ["Si", 0.75, 0.5, 0.1659], ["Si", 0.125, 0.125, 0.1244], ["Si", 0.375, 0.375, 0.1244], ["Si", 0.125, 0.625, 0.1244], ["Si", 0.375, 0.875, 0.1244], ["Si", 0.625, 0.125, 0.1244], ["Si", 0.875, 0.375, 0.1244], ["Si", 0.625, 0.625, 0.1244], ["Si", 0.875, 0.875, 0.1244], ["Si", 0.9985, 0.9997, 0.0826], ["Si", 0.2525, 0.2516, 0.0829], ["Si", 0.9957, 0.5028, 0.0828], ["Si", 0.2505, 0.7514, 0.082], ["Si", 0.4994, 0.0004, 0.0803], ["Si", 0.754, 0.2514, 0.0857], ["Si", 0.494, 0.5028, 0.0839], ["Si", 0.7513, 0.7544, 0.0805], ["Si", 0.1266, 0.3806, 0.0438], ["Si", 0.3758, 0.1321, 0.0386], ["Si", 0.1249, 0.8772, 0.0405], ["Si", 0.372, 0.6233, 0.0394], ["Si", 0.6289, 0.3788, 0.0478], ["Si", 0.8847, 0.1412, 0.043], ["Si", 0.6301, 0.8811, 0.0363], ["Si", 0.8802, 0.6308, 0.0383], ["Si", 0.0353, 0.2407, 0.999], ["Si", 0.2306, 0.0202, 0.9988], ["Si", 0.0236, 0.7375, 0.9954], ["Si", 0.2216, 0.5168, 0.9986], ["Si", 0.5245, 0.253, 0.0025], ["Si", 0.736, 0.0519, 0.0022], ["Si", 0.5212, 0.7221, 0.9993], ["Si", 0.7318, 0.5128, 0.0044], ["O", 0.1956, 0.0544, 0.8165], ["Y", 0.7979, 0.5615, 0.5961], ["O", 0.123, 0.8118, 0.6217], ["O", 0.5337, 0.9336, 0.6131], ["Sr", 0.538, 0.3917, 0.7725], ["Y", 0.5676, 0.0173, 0.7548], ["O", 0.1818, 0.4347, 0.6281], ["O", 0.0655, 0.4929, 0.4572], ["O", 0.1664, 0.2881, 0.8828], ["O", 0.8694, 0.3863, 0.4331], ["O", 0.1616, 0.6462, 0.8767], ["Y", 0.9513, 0.36, 0.7625], ["O", 0.3983, 0.4152, 0.5267], ["Sr", 0.6897, 0.3283, 0.6791], ["Sr", 0.2326, 0.5136, 0.7496], ["O", 0.3844, 0.6455, 0.6961], ["O", 0.6897, 0.2525, 0.4589], ["O", 0.8398, 0.6916, 0.8255], ["Y", 0.5734, 0.5007, 0.9228], ["O", 0.6723, 0.9083, 0.8933], ["Y", 0.4452, 0.7196, 0.7574], ["O", 0.8624, 0.4443, 0.7105], ["O", 0.7549, 0.4458, 0.9613], ["O", 0.2431, 0.4343, 0.9582], ["O", 0.3526, 0.1559, 0.5393], ["Y", 0.0026, 0.4189, 0.6618], ["O", 0.0024, 0.8524, 0.7766], ["Y", 0.177, 0.8285, 0.9123], ["Sr", 0.4003, 0.0448, 0.8339], ["Sr", 0.7033, 0.58, 0.4968], ["Y", 0.2535, 0.3326, 0.5696], ["O", 0.9235, 0.9856, 0.4563], ["O", 0.6227, 0.6112, 0.9889], ["O", 0.8602, 0.1334, 0.88], ["O", 0.0938, 0.9318, 0.5235], ["O", 0.2461, 0.6909, 0.4597], ["O", 0.2426, 0.7409, 0.7827], ["Y", 0.4837, 0.2509, 0.4941], ["Y", 0.1981, 0.0893, 0.5037], ["Y", 0.1512, 0.6232, 0.595], ["O", 0.4914, 0.3363, 0.963], ["O", 0.6915, 0.4318, 0.5533], ["O", 0.5142, 0.8586, 0.7995], ["Y", 0.2559, 0.1745, 0.7039], ["Y", 0.9357, 0.8054, 0.6474], ["Sr", 0.9878, 0.0466, 0.5745], ["O", 0.3606, 0.84, 0.881], ["O", 0.5574, 0.1762, 0.7983], ["O", 0.602, 0.6284, 0.8677], ["O", 0.3992, 0.4714, 0.8916], ["Y", 0.0551, 0.7055, 0.8173], ["O", 0.6188, 0.6713, 0.5563], ["O", 0.5331, 0.0549, 0.4594], ["O", 0.8436, 0.8598, 0.7031], ["Y", 0.0979, 0.4587, 0.9079], ["Y", 0.461, 0.1275, 0.6001], ["O", 0.833, 0.9557, 0.6176], ["O", 0.5523, 0.8711, 0.7025], ["Y", 0.8203, 0.2887, 0.923], ["O", 0.1081, 0.3425, 0.7165], ["O", 0.3502, 0.6192, 0.6057], ["O", 0.4101, 0.5548, 0.7961], ["O", 0.4272, 0.1153, 0.9018], ["Y", 0.5028, 0.5159, 0.5755], ["Y", 0.7728, 0.5067, 0.8471], ["O", 0.6269, 0.6215, 0.4254], ["Y", 0.4798, 0.9336, 0.9241], ["Y", 0.7327, 0.2534, 0.5782], ["Y", 0.1901, 0.9382, 0.7652], ["Y", 0.3836, 0.6383, 0.8558], ["O", 0.1086, 0.2182, 0.5416], ["O", 0.2814, 0.9479, 0.959], ["O", 0.3727, 0.8844, 0.4329], ["O", 0.1219, 0.1183, 0.4337], ["O", 0.9732, 0.6016, 0.6339], ["O", 0.6028, 0.1526, 0.5383], ["Y", 0.8996, 0.0054, 0.7483], ["Y", 0.3462, 0.2899, 0.9159], ["O", 0.3592, 0.0376, 0.7417], ["Y", 0.6868, 0.9888, 0.6642], ["O", 0.7203, 0.1065, 0.7174], ["O", 0.858, 0.1856, 0.5333], ["O", 0.1622, 0.4948, 0.5395], ["O", 0.8041, 0.7448, 0.4565], ["Y", 0.6788, 0.8155, 0.8354], ["O", 0.801, 0.9149, 0.5298], ["O", 0.619, 0.1408, 0.9878], ["O", 0.3106, 0.0964, 0.6448], ["O", 0.9876, 0.8054, 0.9528], ["O", 0.2814, 0.2687, 0.4604], ["O", 0.5831, 0.5078, 0.6417], ["O", 0.1321, 0.1298, 0.9848], ["O", 0.472, 0.7509, 0.9544], ["Y", 0.5918, 0.681, 0.677], ["O", 0.0479, 0.9409, 0.881], ["O", 0.6721, 0.3656, 0.8851], ["O", 0.7626, 0.3784, 0.7968], ["O", 0.424, 0.3351, 0.6073], ["O", 0.8512, 0.3659, 0.6212], ["O", 0.9188, 0.4291, 0.884], ["Sr", 0.332, 0.8648, 0.6475], ["O", 0.8163, 0.0546, 0.9608], ["Y", 0.7459, 0.1801, 0.8234], ["Y", 0.2657, 0.5001, 0.4805], ["Sr", 0.8417, 0.6623, 0.7466], ["Y", 0.9453, 0.8107, 0.5018], ["O", 0.994, 0.3123, 0.958], ["Y", 0.0582, 0.1352, 0.8519], ["Y", 0.3729, 0.4655, 0.658], ["O", 0.386, 0.3499, 0.7134], ["O", 0.4636, 0.4612, 0.4521], ["O", 0.6238, 0.6219, 0.7385], ["O", 0.0289, 0.5359, 0.7834], ["O", 0.897, 0.6342, 0.541], ["O", 0.742, 0.7281, 0.6315], ["Sr", 0.9717, 0.3843, 0.5165], ["Y", 0.6802, 0.8464, 0.5785], ["O", 0.64, 0.1673, 0.6316], ["Y", 0.8653, 0.9462, 0.9111], ["Y", 0.7436, 0.0755, 0.4937], ["O", 0.9371, 0.177, 0.7955], ["O", 0.0905, 0.0519, 0.7215], ["O", 0.126, 0.6286, 0.9802], ["O", 0.7433, 0.9837, 0.7976]]}, "structure_after_r2scan": {"lattice_angstrom": [[10.88, 0.0, 0.0], [0.0, 10.88, 0.0], [0.0, 0.0, 32.792]], "sites_fractional": [["Si", 0.0035, 0.0246, 0.416], ["Si", 0.2262, 0.2217, 0.4152], ["Si", 0.9869, 0.4704, 0.4149], ["Si", 0.2778, 0.7697, 0.4193], ["Si", 0.4793, 0.9835, 0.4186], ["Si", 0.7586, 0.2878, 0.4159], ["Si", 0.5159, 0.5211, 0.4101], ["Si", 0.7362, 0.7216, 0.4121], ["Si", 0.1243, 0.3667, 0.3729], ["Si", 0.3733, 0.1196, 0.3745], ["Si", 0.1215, 0.8743, 0.3792], ["Si", 0.3741, 0.6349, 0.3724], ["Si", 0.6236, 0.3806, 0.3704], ["Si", 0.8694, 0.1372, 0.375], ["Si", 0.6253, 0.8764, 0.3768], ["Si", 0.8817, 0.6186, 0.373], ["Si", 0.9979, 0.2487, 0.3306], ["Si", 0.2456, 0.9959, 0.3331], ["Si", 0.003, 0.7514, 0.3333], ["Si", 0.2501, 0.5006, 0.3328], ["Si", 0.4976, 0.2476, 0.3323], ["Si", 0.7495, 0.0018, 0.3338], ["Si", 0.5038, 0.7541, 0.3315], ["Si", 0.7532, 0.5009, 0.3302], ["Si", 0.125, 0.125, 0.2903], ["Si", 0.375, 0.375, 0.2903], ["Si", 0.125, 0.625, 0.2903], ["Si", 0.375, 0.875, 0.2903], ["Si", 0.625, 0.125, 0.2903], ["Si", 0.875, 0.375, 0.2903], ["Si", 0.625, 0.625, 0.2903], ["Si", 0.875, 0.875, 0.2903], ["Si", 0.0, 0.0, 0.2488], ["Si", 0.25, 0.25, 0.2488], ["Si", 0.0, 0.5, 0.2488], ["Si", 0.25, 0.75, 0.2488], ["Si", 0.5, 0.0, 0.2488], ["Si", 0.75, 0.25, 0.2488], ["Si", 0.5, 0.5, 0.2488], ["Si", 0.75, 0.75, 0.2488], ["Si", 0.125, 0.375, 0.2074], ["Si", 0.375, 0.125, 0.2074], ["Si", 0.125, 0.875, 0.2074], ["Si", 0.375, 0.625, 0.2074], ["Si", 0.625, 0.375, 0.2074], ["Si", 0.875, 0.125, 0.2074], ["Si", 0.625, 0.875, 0.2074], ["Si", 0.875, 0.625, 0.2074], ["Si", 0.0, 0.25, 0.1659], ["Si", 0.25, 0.0, 0.1659], ["Si", 0.0, 0.75, 0.1659], ["Si", 0.25, 0.5, 0.1659], ["Si", 0.5, 0.25, 0.1659], ["Si", 0.75, 0.0, 0.1659], ["Si", 0.5, 0.75, 0.1659], ["Si", 0.75, 0.5, 0.1659], ["Si", 0.125, 0.125, 0.1244], ["Si", 0.375, 0.375, 0.1244], ["Si", 0.125, 0.625, 0.1244], ["Si", 0.375, 0.875, 0.1244], ["Si", 0.625, 0.125, 0.1244], ["Si", 0.875, 0.375, 0.1244], ["Si", 0.625, 0.625, 0.1244], ["Si", 0.875, 0.875, 0.1244], ["Si", 0.9984, 0.9993, 0.0825], ["Si", 0.2527, 0.2502, 0.0827], ["Si", 0.9956, 0.502, 0.0827], ["Si", 0.2501, 0.7504, 0.0816], ["Si", 0.4996, 0.9998, 0.0802], ["Si", 0.7539, 0.2511, 0.0853], ["Si", 0.4938, 0.5022, 0.0839], ["Si", 0.751, 0.7531, 0.0803], ["Si", 0.1246, 0.3776, 0.0437], ["Si", 0.3749, 0.1294, 0.0381], ["Si", 0.1237, 0.8756, 0.04], ["Si", 0.3706, 0.6206, 0.039], ["Si", 0.6263, 0.3766, 0.0474], ["Si", 0.8828, 0.1383, 0.0425], ["Si", 0.6283, 0.879, 0.0358], ["Si", 0.8777, 0.6274, 0.0377], ["Si", 0.0328, 0.2383, 0.9988], ["Si", 0.2288, 0.0179, 0.9982], ["Si", 0.0221, 0.7346, 0.9955], ["Si", 0.2197, 0.5126, 0.9983], ["Si", 0.5233, 0.2497, 0.002], ["Si", 0.7343, 0.0477, 0.0019], ["Si", 0.5191, 0.7196, 0.999], ["Si", 0.7283, 0.5094, 0.0036], ["O", 0.1927, 0.0482, 0.8145], ["Y", 0.7969, 0.5546, 0.5955], ["O", 0.1269, 0.7993, 0.6227], ["O", 0.5363, 0.9261, 0.6108], ["Sr", 0.5357, 0.3816, 0.7722], ["Y", 0.567, 0.0064, 0.7528], ["O", 0.1822, 0.4242, 0.6277], ["O", 0.0634, 0.4924, 0.4566], ["O", 0.1635, 0.2806, 0.8815], ["O", 0.8681, 0.3854, 0.4324], ["O", 0.159, 0.6387, 0.8756], ["Y", 0.9483, 0.3509, 0.7611], ["O", 0.3968, 0.4118, 0.5257], ["Sr", 0.688, 0.3169, 0.6776], ["Sr", 0.2313, 0.5016, 0.7488], ["O", 0.3855, 0.6335, 0.6952], ["O", 0.6882, 0.2515, 0.4578], ["O", 0.8374, 0.6818, 0.8243], ["Y", 0.5696, 0.4946, 0.9221], ["O", 0.6687, 0.9002, 0.8912], ["Y", 0.4425, 0.7091, 0.7562], ["O", 0.8599, 0.4334, 0.709], ["O", 0.7501, 0.4404, 0.9606], ["O", 0.2384, 0.4305, 0.9574], ["O", 0.3524, 0.1515, 0.5377], ["Y", 0.001, 0.4091, 0.6607], ["O", 0.0011, 0.843, 0.7754], ["Y", 0.1744, 0.8207, 0.9122], ["Sr", 0.3975, 0.036, 0.8322], ["Sr", 0.7037, 0.5759, 0.4958], ["Y", 0.2537, 0.3264, 0.5679], ["O", 0.9219, 0.9854, 0.4552], ["O", 0.6203, 0.6085, 0.9876], ["O", 0.8576, 0.1261, 0.8787], ["O", 0.0916, 0.9304, 0.5214], ["O", 0.2466, 0.6897, 0.4592], ["O", 0.2403, 0.7313, 0.7818], ["Y", 0.4823, 0.2491, 0.4921], ["Y", 0.1993, 0.0845, 0.5018], ["Y", 0.1529, 0.6133, 0.5952], ["O", 0.4869, 0.3301, 0.9621], ["O", 0.6931, 0.4273, 0.5519], ["O", 0.5122, 0.8501, 0.7976], ["Y", 0.2546, 0.164, 0.7028], ["Y", 0.9369, 0.7965, 0.646], ["Sr", 0.9828, 0.0434, 0.5717], ["O", 0.3574, 0.832, 0.8802], ["O", 0.5562, 0.1652, 0.7964], ["O", 0.5978, 0.6206, 0.866], ["O", 0.3961, 0.4626, 0.8904], ["Y", 0.0527, 0.6964, 0.8165], ["O", 0.6151, 0.6654, 0.5548], ["O", 0.5328, 0.0526, 0.4585], ["O", 0.8439, 0.8491, 0.7016], ["Y", 0.0943, 0.4505, 0.907], ["Y", 0.4616, 0.1195, 0.5978], ["O", 0.8352, 0.9455, 0.616], ["O", 0.5516, 0.8623, 0.7001], ["Y", 0.8162, 0.2821, 0.9225], ["O", 0.105, 0.3316, 0.7158], ["O", 0.3506, 0.6068, 0.6052], ["O", 0.4074, 0.5453, 0.795], ["O", 0.4233, 0.1083, 0.8999], ["Y", 0.5026, 0.5094, 0.5741], ["Y", 0.7691, 0.4971, 0.8461], ["O", 0.625, 0.6207, 0.4251], ["Y", 0.4772, 0.9275, 0.9229], ["Y", 0.73, 0.2482, 0.5763], ["Y", 0.1875, 0.9285, 0.7639], ["Y", 0.3789, 0.63, 0.8546], ["O", 0.1083, 0.2126, 0.5398], ["O", 0.2767, 0.9467, 0.9574], ["O", 0.3711, 0.8842, 0.4328], ["O", 0.1214, 0.1173, 0.4334], ["O", 0.9728, 0.5918, 0.6334], ["O", 0.6008, 0.1492, 0.5367], ["Y", 0.8985, 0.9956, 0.7467], ["Y", 0.3419, 0.2817, 0.9155], ["O", 0.3573, 0.0256, 0.7402], ["Y", 0.6879, 0.9785, 0.6618], ["O", 0.7204, 0.096, 0.7155], ["O", 0.8552, 0.1823, 0.5313], ["O", 0.1601, 0.4893, 0.539], ["O", 0.8018, 0.7437, 0.4558], ["Y", 0.6756, 0.8056, 0.8337], ["O", 0.8009, 0.9144, 0.5284], ["O", 0.6211, 0.1409, 0.987], ["O", 0.3146, 0.0887, 0.644], ["O", 0.9856, 0.7983, 0.952], ["O", 0.2805, 0.2674, 0.4597], ["O", 0.5858, 0.4987, 0.6403], ["O", 0.1311, 0.1287, 0.9845], ["O", 0.467, 0.7485, 0.9543], ["Y", 0.5928, 0.6712, 0.6762], ["O", 0.0457, 0.933, 0.8803], ["O", 0.6693, 0.3609, 0.8849], ["O", 0.7606, 0.3674, 0.7961], ["O", 0.4259, 0.327, 0.6054], ["O", 0.8521, 0.3565, 0.6194], ["O", 0.9151, 0.422, 0.8832], ["Sr", 0.3367, 0.8579, 0.6473], ["O", 0.8126, 0.0435, 0.96], ["Y", 0.745, 0.1682, 0.8217], ["Y", 0.2641, 0.4982, 0.4795], ["Sr", 0.8425, 0.6543, 0.7454], ["Y", 0.9433, 0.8083, 0.5002], ["O", 0.99, 0.3079, 0.9574], ["Y", 0.0555, 0.1262, 0.8506], ["Y", 0.374, 0.4542, 0.6566], ["O", 0.3843, 0.34, 0.7127], ["O", 0.462, 0.4594, 0.4513], ["O", 0.6235, 0.6151, 0.7382], ["O", 0.026, 0.5281, 0.7813], ["O", 0.8894, 0.6415, 0.5416], ["O", 0.741, 0.7213, 0.6304], ["Sr", 0.9714, 0.3753, 0.5148], ["Y", 0.6826, 0.8382, 0.5762], ["O", 0.6405, 0.158, 0.6297], ["Y", 0.8619, 0.9378, 0.9099], ["Y", 0.7413, 0.0725, 0.4914], ["O", 0.9351, 0.167, 0.7938], ["O", 0.0895, 0.0406, 0.7196], ["O", 0.1251, 0.6261, 0.9809], ["O", 0.7418, 0.9727, 0.7955]]}, "definitions": "The barrier for holes is the channel's valence edge less the insulator's, and that for electrons is the insulator's conduction edge less the channel's. By our own rule, the glass's valence edge passes over one filled level for every 20 anions, which in oxides usually puts it 0.2 to 0.7 eV under the highest, and with nitrogen can put it further. Its conduction edge passes over up to as many empty levels that are spread over fewer than ten atoms.", "run_times": ["r²SCAN and HSE06 on the channel's crystal in our DFT code (8 atoms): 26 s on 16 vCPUs (Intel Xeon).", "melt, quench and vibrations of the glass with PET-MAD, 6 runs (96 atoms): 1,679 to 1,989 s each on 4 vCPUs (AMD EPYC).", "r²SCAN relaxation of the glass in our DFT code, 6 runs (96 atoms): 78 to 909 s each on 16 vCPUs (AMD EPYC, Intel Xeon).", "levels of the glass in our DFT code, once with HSE06 and twice with dielectric-dependent PBE0, 6 runs (96 atoms): 176 to 402 s each on 16 vCPUs (AMD EPYC).", "melt and quench of the insulator on the channel with PET-MAD, 10 runs (212 atoms): 587 to 1,055 s each on 16 vCPUs (AMD EPYC, Intel Xeon).", "r²SCAN relaxation of the stack in our DFT code, 10 runs (212 atoms): 117 to 245 s each on 16 vCPUs (AMD EPYC, Intel Xeon)."]}